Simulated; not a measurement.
{"formula": "Ag5Rh2F12", "space_group": "C2/m", "property": "effective masses", "method": {"name": "r²SCAN without spin–orbit coupling or phonons, as the bare bands' conductivity masses, averaged over each edge's carriers at 300 K", "program": "The DFT code and BoltzTraP2 26.3.1"}, "notes": ["A carrier's mass is the harmonic mean over directions.", "The distance to the next band is the least at one k-point, among the states within 0.1 eV of the edge.", "The masses are averaged over magnetic domains.", "The moments are held in their order, which a real crystal may have lost at 300 K. Another order, even of nearly the same energy, can halve or double a heavy mass.", "Values are capped at 50 mₑ. A heavier mass is only rough, and the interpolation's noise can make it far too light.", "The remaining notes are on the crystal's structure and ground state.", "r²SCAN can choose the wrong magnetic order, or give one to a crystal that really has none."], "caution": "Some of these results are doubtful; see the notes after them.", "structure": {"cell": {"a": 12.935, "b": 6.122, "c": 7.37, "beta": 108.73}, "sites": [["Ag", "2a", 0, 0, 0], ["Ag", "4i", 0.2867, 0, 0.1021], ["Ag", "4i", 0.3029, 0, 0.6932], ["Rh", "4h", 0, 0.2516, 0.5], ["F", "4i", -0.0044, 0, 0.3258], ["F", "4i", 0.4956, 0, 0.3204], ["F", "8j", 0.1301, 0.2346, 0.0536], ["F", "8j", 0.1604, 0.2613, 0.5807]], "relaxed_in": "r²SCAN", "starting_structure": "a calculated one from the Alexandria database"}, "values": {"electron_mass_mₑ": 7.0, "electron_masses_by_direction_mₑ": {"along a": 3.7, "along b": 6.5, "normal to the ab plane": "over 50"}, "electron_density_of_states_mass_mₑ": 8.4, "effective_density_of_conduction_states_at_300_K_per_cm3": 6.1e+20, "distance_to_the_next_conduction_band_of_its_spin_eV": 0.56, "hole_mass_mₑ": 6.8, "hole_masses_by_direction_mₑ": {"along b": 4.5, "at 6° from the normal to the bc plane": 5.1, "at 6° from c": 37}, "hole_density_of_states_mass_mₑ": 5.8, "effective_density_of_valence_states_at_300_K_per_cm3": 3.5e+20, "distance_to_the_next_valence_band_of_its_spin_eV": 0.03}, "ground_state": {"method": "r²SCAN", "program": "dft", "energy_above_hull_meV_per_atom": 56, "magnetic_order": "antiferromagnetic"}, "notes_on_the_results": {"notes": ["Electrons: 3.74 mₑ along a, 6.50 along b and 150 normal to the ab plane, with a harmonic mean of 7.01. Their density-of-states mass, with all bands and valleys, is 8.39 mₑ. At the edge's own wavevector, the next band of its spin lies 0.72 eV higher. Among the states within 0.1 eV of the edge, that vertical distance falls to about 0.56 eV.", "The gap of these bands, 0.56 eV, is well under HSE06's, 1.88, so their edges may be other states than the real ones, or have other shapes.", "The magnetic cell is twice as large as the crystal's primitive cell. That folds the bands, so the next band can be the same one, brought from another wavevector.", "The remaining notes are on the crystal's structure and ground state.", "Without a U, the gap in r²SCAN of a compound with moments on an open d shell can be several times too narrow."], "on_the_method": {"known_error": "We have no test on magnets or on bands as narrow as its electrons' and holes', whose masses depend strongly on the functional, and whose real carriers often hop as small polarons."}}, "run_times": {"this_property": ["r²SCAN single point with band energies, 7 runs (38 atoms, 90 k-points, spin-polarised): from 84 s (bands at 58 k-points) to 2.6 min (bands at 160 k-points) on 16 vCPUs (AMD EPYC), summing to 16 min.", "BoltzTraP2, band interpolation and Boltzmann transport (38 atoms, 24 bands, 322 irreducible k-points): 5 s on 4 vCPUs (Intel Xeon).", "Together these used 4.3 vCPU-hours."]}}